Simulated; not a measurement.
{"formula": "Rb4KCd3F12", "space_group": "Im-3m", "property": "magnetic ground state among collinear orders", "method": {"name": "r²SCAN", "program": "dft", "known_error": "On oxides and halides that come out as metals without a U in our tests, it told rightly whether a magnet has a net moment or is an antiferromagnet in 25 of 44, and gave moments to 32 of 38 that have no magnetic order. Its competing phases and elements may have used any of our builds. Put on one zero, their energies agreed within 0.13 meV per atom in nine of ten, but about one magnetic run in fifty ended in another state."}, "notes": ["The moments are spins alone, and a site's is that within a sphere whose radius is about 0.4 of its atom's shortest bond.", "A label such as F1 counts that element's sites, in the structure's order.", "Without a U, r²SCAN can turn an insulating oxide or halide with moments into a metal.", "r²SCAN can give a metal moments that are too large, or that the real one lacks, and can choose the wrong order."], "caution": "Some of these results are doubtful; see the notes after them.", "values": {"magnetic_order": "ferromagnetic", "kind_of_order_is_decided_in_this_method": false, "net_moment_μB_per_formula_unit": 1.0, "magnetisation_T": 0.032, "site_moments_μB": {"Cd": 0.08, "F1": 0.05, "F2": 0.08}, "spin_polarisation_at_fermi_level_percent": -99, "whole_band_gap_of_the_insulating_spin_eV": 5.09, "list_of_orders": [{"order": "parallel spins", "energy_meV_per_magnetic_atom": 0}, {"order": "no moments", "energy_meV_per_magnetic_atom": 16.4}]}, "structure": {"cell": {"a": 8.975}, "sites": [["Rb", "8c", 0.25, 0.25, 0.25], ["K", "2a", 0, 0, 0], ["Cd", "6b", 0, 0.5, 0.5], ["F", "12d", 0.25, 0, 0.5], ["F", "12e", 0.2692, 0, 0]], "relaxed_in": "r²SCAN", "starting_structure": "a calculated one from the Alexandria database"}, "ground_state": {"method": "r²SCAN", "program": "dft", "energy_above_hull_meV_per_atom": 16}, "notes_on_the_results": {"notes": ["A rougher run with slight opposed spins ended close enough in energy to parallel spins that those may not be the lowest, so the kind of order isn't decided.", "By their coarse meshes of k-points, the list's energies can be several meV off.", "The polarisation is averaged over about 0.1 eV, and is negative since it favours the minority spin.", "The pairs that F bridges at over 140° are Cd–F–Cd at 4.49 Å (180°).", "This is the lowest state found from five collinear starts. The list's distances and energies, per Cd, are from rougher runs with fewer k-points, on the structure relaxed from parallel spins. With the full k-points, and relaxed only where that promised a gain, the best other state lies 15.3 meV per Cd higher. One rougher run, whose opposed spins are slight within the atomic spheres, ended 5.4 meV per Cd above parallel spins, and isn't counted among the other states. So parallel spins may lead by less or not at all.", "The ground state's Fermi level lies about 0.2 eV below a gap of about 4.8 eV, with 1 hole between them for every 20 atoms. A functional without exact exchange, or a high symmetry, can spread out a carrier that the real crystal traps. It is a half-metal, with its gap in the majority spin."]}}